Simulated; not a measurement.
{"formula": "LiCoO2", "space_group": "R-3m", "property": "the elastic constants, and the bulk, shear and Young's moduli", "method": {"name": "small strains, starting from the crystal as relaxed in optB88-vdW", "program": "VASP 6.6.1", "run_in": "optB88-vdW", "as_run": ["VASP strained the relaxed crystal, in optB88-vdW."], "by_quantity": ["bulk modulus: optB88-vdW, Hill's mean"], "in_general": "The cell is strained slightly along each independent direction, its atoms are relaxed, and the elastic constants are read from the stresses, in the ground state's own method and magnetic order. The moduli are Hill's means for a dense polycrystal at 0 K. They say how a perfect crystal gives at first, and nothing of when it yields or breaks. Our DFT code, VASP or ABINIT gives the forces and stresses, and our own scripts fit the constants to them. Outside our DFT code they also relax the atoms, and they correct VASP's stress for its cutoff."}, "notes": ["VASP strained the relaxed crystal, in optB88-vdW."], "values": {"bulk_modulus_in_GPa": 153, "shear_modulus_in_GPa": 91, "Young's_modulus_in_GPa": 227}, "structure": {"cell": {"a": 2.84, "c": 13.928}, "sites": [["Li", "3a", 0, 0, 0], ["Co", "3b", 0, 0, 0.5], ["O", "6c", 0, 0, 0.2399]], "relaxed_in": "optB88-vdW", "starting_structure": "a measured one from the Crystallography Open Database"}, "notes_on_the_results": {"notes": ["Elastic constants in GPa (atoms relaxed under strains of about 1%, x along a and y in the plane of a and b): C₁₁ = 359, C₁₂ = 104, C₁₃ = 68.4, C₃₃ = 226, C₄₄ = 60.4, C₁₄ = −4.1.", "A polycrystal, by Hill's mean: bulk modulus 153 GPa, shear modulus 90.7 GPa, Young's modulus 227 GPa, Poisson's ratio 0.25."]}, "run_times": {"this_calculation": ["The learned potential PET-OMat, finite-difference Hessian to precondition DFT's relaxation, 4 runs (4 atoms): 8 s each on 4 vCPUs (AMD EPYC), summing to 32 s.", "VASP, optB88-vdW relaxation in a fixed cell for the elastic constants, 4 runs (4 atoms, 500 k-points, 3 steps): 61 to 90 s each on 16 vCPUs, summing to 4.6 min.", "Together these used 76 vCPU-minutes."]}}